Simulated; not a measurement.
{"formula": "Cs2TeI6", "space_group": "Fm-3m", "property": "an insulator's quasiparticle gap, with spin–orbit coupling", "method": {"name": "G₀W₀ with spin–orbit coupling, starting from the crystal as relaxed in r²SCAN+rVV10", "program": "dft", "run_in": "G₀W₀ with spin–orbit coupling", "as_run": ["G₀W₀ from r²SCAN, by the DFT code, on the structure that r²SCAN+rVV10 relaxed in the DFT code, with the screening's full dependence on frequency and without phonons. Each band edge is then moved as spin–orbit coupling moves it in r²SCAN."], "by_quantity": ["band gap, least direct gap: G₀W₀ from r²SCAN, plus r²SCAN's shift by spin–orbit coupling"], "in_general": "One step of many-body perturbation theory corrects the band edges, usually r²SCAN's. With elements beyond Ni, each then moves as spin–orbit coupling moves it in r²SCAN. Excitons and phonons are left out. On 23 heavy-atom crystals it missed measured gaps by 0.2 eV on average and 0.9 at worst, mostly too wide. Beyond those, CsF's was 0.8 too narrow. Copper's filled d levels make gaps about 1 eV too narrow, probably partly because our basis is incomplete. The DFT code calculates the quasiparticle levels, and r²SCAN's with and without the coupling. Our own scripts extrapolate the first in plane waves and k-points, interpolate them onto the crystal's denser bands, and add the coupling's effect.", "caveats": ["No parameter was fitted to measurement, but r²SCAN is G₀W₀'s usual start here because it came nearest to measured gaps in tests, which may have included this crystal."]}, "notes": ["G₀W₀ from r²SCAN, by the DFT code, on the structure that r²SCAN+rVV10 relaxed in the DFT code, with the screening's full dependence on frequency and without phonons. Each band edge is then moved as spin–orbit coupling moves it in r²SCAN."], "caution": "Some of these results are doubtful; see the notes after them.", "structure": {"cell": {"a": 11.683}, "sites": [["Cs", "8c", 0.25, 0.25, 0.25], ["Te", "4a", 0, 0, 0], ["I", "24e", 0.252, 0, 0]], "relaxed_in": "r²SCAN+rVV10", "starting_structure": "a calculated one from the Materials Project"}, "values": {"band_gap_by_G₀W₀_plus_r²SCAN's_shift_by_spin–orbit_coupling_in_eV": 2.0, "least_direct_gap_by_G₀W₀_plus_r²SCAN's_shift_by_spin–orbit_coupling_in_eV": 2.46, "excess_of_the_least_direct_gap_over_the_band_gap_by_G₀W₀_plus_r²SCAN's_shift_by_spin–orbit_coupling_in_eV": 0.46}, "notes_on_the_results": {"notes": ["Band gap in G₀W₀, with spin–orbit coupling: 2.00 eV, indirect, from X to L. The least direct gap is 2.46 eV, at L.", "Without the coupling the band gap is 2.22 eV, indirect, from W to L. The least direct gap is 2.74 eV, at L. In r²SCAN+rVV10 the valence-band top lies elsewhere, at Γ. G₀W₀ puts the band there 0.27 eV below its own top. The steps and the error that follow are of that gap.", "In r²SCAN without rVV10, G₀W₀'s two edge states lie 1.48 eV apart. With bare exact exchange in place of r²SCAN's exchange and correlation they would lie 5.5 eV apart, so screening takes back 3.3 eV. The quasiparticles' weights Z are 0.76 at the top and 0.78 at the bottom.", "Convergence: 27 k-points, with the screening and the empty bands cut off at 100 eV, give an unconverged 2.28 eV. Extrapolating the mesh, from 16 and 27 points, changes that by −0.03 eV. Extrapolating the basis, by runs with harder PAW files and cutoffs of up to 260 eV on a coarser mesh, and by a remainder that is fitted to higher cutoffs in small cells, changes it by −0.02 eV. An edge lies between the mesh's points, where the correction is interpolated. The numerical error is about ±0.12 eV, mostly from carrying the basis's effect from the coarser mesh to the edge states."], "on_the_method": {"caveats": ["An edge lies between the mesh's points, where the correction is interpolated. The numerical error is about ±0.12 eV, mostly from carrying the basis's effect from the coarser mesh to the edge states."], "uncertainty_of_the_calculation": {"band gap": "0.12 eV"}}}, "run_times": {"this_calculation": ["G₀W₀@r²SCAN quasiparticle energies with their ground state, 4 runs (9 atoms): from 24 s (1 k-point, 973 bands, 100 eV screening cutoff) to 81 s (1 k-point, 1,987 bands, 165 eV screening cutoff) on 4 vCPUs (Intel Xeon), summing to 3.4 min.", "G₀W₀@r²SCAN quasiparticle energies with their ground state, 2 runs (9 atoms): 25 s (3×3×3 k-mesh, 973 bands, 100 eV screening cutoff) and 50 s (1 k-point, 3,863 bands, 260 eV screening cutoff) on 16 vCPUs.", "r²SCAN+rVV10 single point with band energies (9 atoms, 3×3×3 k-mesh, bands at 4 k-points): 7 s on 4 vCPUs (Intel Xeon).", "r²SCAN single point, 2 runs (9 atoms): 7 s (3×3×3 k-mesh) and 9 s (5×5×5 k-mesh) on 4 vCPUs (Intel Xeon).", "r²SCAN single point with band energies, 3 runs (9 atoms, 3×3×3 k-mesh): from 9 s (bands at 15 k-points) to 11 s (bands at 22 k-points) on 4 vCPUs (Intel Xeon), summing to 30 s.", "r²SCAN+SOC single point with band energies (9 atoms, 3×3×3 k-mesh, with a search for the band edges over many further k-points): 29 s on 16 vCPUs (Intel Xeon).", "Together these used 45 vCPU-minutes."]}}